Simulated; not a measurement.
{"material": "amorphous Al₅₄Si₂₈B₁₈ oxide", "family": "silicate glasses and oxynitrides", "design": {"base": "Al", "second": "Si", "second_percent": 28, "third": "B", "third_percent": 18, "fourth": null, "fourth_percent": 0, "nitrogen": 0}, "nominal_atomic_percent": {"Al": 20.45, "B": 6.82, "O": 62.12, "Si": 10.61}, "method": "One cell of this glass, which learned potentials quenched from the melt and DFT then relaxed. One cell's values scatter about the glass's. Springs kept the hot anions from pairing. So fast a quench leaves more disorder than a real glass has, and the composition may really crystallise or unmix. VASP then calculated the cells in r²SCAN+rVV10 at one k-point, without spin. A cell counts as relaxed if no force is over 0.15 eV/Å. A learned potential proposes how the ions follow a strain or a field, and directions in which it slides are pinned. That can leave one cell's modulus a fifth too high. The moduli are Voigt's averages, an upper bound. Neighbours are counted within 1.32 times the cation's usual distance to its three nearest anions, and their means are over the cations. The mean bond length averages each kind of bond's median. The formation energy is from the elements' crystals and molecules, whose runs had their own cutoff and k-meshes, with no correction. The electrons' responses are plain r²SCAN's. The spectrum is of independent electrons on a finer mesh, with the empty bands raised by HSE06's shift. Tauc's line is fitted where α is 30,000 to 200,000 per cm, and no gap is given where it ends well below the cells' lowest transitions. The index is at 633 nm, from ε∞ in a finite field, with that spectrum's dispersion.", "check_against_measurements": {"summary": "Against measurements on dense films and bulk glasses of oxides and oxynitrides, this method's mean error, and its root-mean-square error in a change, were: density 1% low and 5% (45 cases); Young's modulus 18% low and 21% (29 cases); index 1% high and 3% (34 cases); dielectric constant κ 3% low and 37% (76 cases); Tauc gap 13% low and 23% (31 cases, and 1 with no value). Over amorphous materials of all sorts, they were 1% high and 2% for 50 bond lengths, and 1% high and 13% for 53 coordination numbers. No formation energy or thermal conductivity was compared.", "properties": {"density": {"bar": "met", "least_change_taken_as_resolved": "12%"}, "Young's modulus": {"bar": "missed, with an error in a change of 21% (23% among films), against a bar of 11% and 64% for predicting no change", "least_change_taken_as_resolved": "26%"}, "refractive index": {"bar": "missed, with an error in a change of 4.1% among films, against a bar of 3.5% and 19% for predicting no change", "least_change_taken_as_resolved": "7%"}, "dielectric constant κ": {"bar": "missed, with an error in a change of 37% (45% among films), against a bar of 15% and 90% for predicting no change", "least_change_taken_as_resolved": "45%"}, "Tauc gap": {"bar": "missed, with an error in a change of 23%, against a bar of 9% and 39% for predicting no change", "least_change_taken_as_resolved": "26%"}, "mean bond length": {"bar": "missed, with an error in a change of 2.7% among films, against a bar of 2% and 22% for predicting no change", "least_change_taken_as_resolved": "4%"}, "mean coordination number": {"bar": "missed, with an error in a change of 13% (15% among films), against a bar of 10% and 69% for predicting no change", "least_change_taken_as_resolved": "17%"}}}, "atoms_in_the_cell": {"Al": 21, "B": 7, "O": 64, "Si": 11}, "density_g_per_cm3": 2.51, "youngs_modulus_gpa": 70.285, "mean_coordination": 4.0, "mean_bond_length_angstrom": 1.689, "formation_energy_ev_per_atom": -2.968, "bulk_modulus_gpa": 45.335, "shear_modulus_gpa": 28.304, "failures": [], "structure_from_the_learned_potential": {"cubic_cell_side_angstrom": 10.959, "positions_angstrom": {"Al": [[8.478, 10.361, 9.235], [8.296, 6.43, 1.421], [4.007, 4.917, 9.267], [9.374, 1.961, 10.503], [0.219, 0.534, 8.257], [0.928, 8.978, 4.462], [4.419, 10.795, 10.463], [8.832, 9.18, 1.446], [10.822, 4.526, 4.341], [9.557, 2.282, 6.003], [3.059, 4.398, 5.018], [10.22, 2.101, 2.633], [1.102, 6.454, 9.543], [3.347, 1.891, 9.089], [0.608, 8.848, 7.502], [4.657, 5.972, 6.292], [0.662, 3.049, 8.569], [3.917, 7.749, 9.323], [1.831, 2.711, 3.176], [0.781, 3.773, 0.505], [4.372, 1.728, 3.713]], "B": [[3.165, 2.327, 0.804], [6.951, 10.302, 0.876], [5.615, 3.908, 4.537], [10.125, 5.621, 10.775], [3.176, 8.802, 6.463], [10.011, 10.646, 5.738], [6.506, 5.918, 8.437]], "O": [[0.776, 7.091, 7.752], [3.326, 2.176, 2.164], [10.155, 2.813, 4.353], [10.581, 10.263, 7.013], [4.294, 6.224, 1.949], [1.079, 7.997, 10.431], [8.492, 7.782, 0.184], [7.297, 9.775, 2.055], [3.531, 8.31, 7.668], [0.538, 5.446, 10.95], [9.258, 1.839, 1.261], [1.79, 8.917, 6.113], [7.238, 6.996, 8.87], [1.512, 10.533, 0.55], [6.694, 6.013, 1.251], [10.843, 2.976, 10.176], [5.741, 10.728, 0.495], [4.84, 4.228, 5.698], [9.561, 5.488, 3.649], [6.026, 7.504, 3.559], [5.284, 0.361, 6.348], [7.066, 4.726, 8.355], [2.654, 5.418, 6.517], [10.308, 9.98, 1.768], [5.983, 4.927, 3.707], [10.815, 2.116, 7.294], [9.834, 0.545, 9.423], [4.702, 0.062, 3.83], [2.866, 6.295, 9.437], [9.045, 7.64, 2.506], [9.085, 0.642, 5.753], [1.603, 4.377, 3.993], [0.017, 5.044, 6.017], [8.388, 7.542, 5.01], [9.86, 6.324, 9.595], [7.061, 10.742, 8.325], [1.666, 1.547, 8.77], [1.143, 9.939, 8.83], [10.572, 10.096, 4.673], [4.905, 4.806, 10.72], [0.431, 3.383, 2.139], [3.352, 9.384, 10.143], [4.019, 9.161, 5.487], [0.069, 7.479, 4.437], [3.515, 3.467, 8.537], [9.281, 5.183, 0.721], [8.386, 3.239, 6.786], [3.02, 2.554, 4.554], [6.594, 9.447, 5.143], [6.19, 2.283, 7.868], [0.942, 4.769, 8.423], [3.87, 6.132, 4.539], [9.196, 8.78, 8.802], [8.181, 2.68, 9.492], [1.699, 9.538, 3.029], [3.63, 1.413, 10.842], [8.05, 10.307, 10.938], [5.757, 2.644, 4.137], [0.783, 1.065, 2.753], [4.53, 0.536, 8.784], [5.065, 7.43, 10.584], [2.439, 3.341, 0.302], [6.062, 6.965, 6.088], [5.084, 5.983, 8.159]], "Si": [[5.194, 10.249, 5.134], [5.89, 0.712, 7.787], [9.546, 7.067, 3.978], [5.044, 6.234, 3.379], [0.822, 10.482, 2.073], [1.098, 5.607, 7.014], [7.52, 3.188, 8.13], [8.636, 7.476, 9.547], [6.789, 7.851, 4.964], [1.689, 9.452, 10.324], [5.247, 6.139, 0.599]]}}, "structure_relaxed_by_dft": {"cubic_cell_side_angstrom": 10.932, "positions_angstrom": {"Al": [[8.46, 10.332, 9.211], [8.281, 6.402, 1.422], [3.976, 4.912, 9.258], [9.352, 1.97, 10.474], [0.219, 0.533, 8.228], [0.94, 8.942, 4.438], [4.393, 10.754, 10.438], [8.818, 9.146, 1.431], [10.802, 4.511, 4.326], [9.529, 2.282, 5.988], [3.058, 4.374, 5.032], [10.189, 2.095, 2.629], [1.078, 6.449, 9.535], [3.343, 1.883, 9.056], [0.604, 8.834, 7.471], [4.627, 5.977, 6.296], [0.668, 3.039, 8.554], [3.923, 7.719, 9.273], [1.83, 2.684, 3.191], [0.791, 3.772, 0.517], [4.382, 1.726, 3.7]], "B": [[3.174, 2.33, 0.806], [6.924, 10.252, 0.886], [5.609, 3.909, 4.542], [10.09, 5.584, 10.74], [3.177, 8.777, 6.426], [9.985, 10.622, 5.7], [6.473, 5.923, 8.412]], "O": [[0.76, 7.083, 7.734], [3.334, 2.18, 2.173], [10.133, 2.801, 4.341], [10.563, 10.252, 6.977], [4.264, 6.238, 1.951], [1.04, 7.985, 10.426], [8.5, 7.743, 0.181], [7.285, 9.728, 2.066], [3.541, 8.271, 7.624], [0.535, 5.438, 0.009], [9.237, 1.823, 1.255], [1.789, 8.894, 6.089], [7.224, 6.985, 8.848], [1.524, 10.525, 0.543], [6.668, 6.02, 1.273], [10.826, 2.975, 10.162], [5.714, 10.666, 0.492], [4.832, 4.23, 5.708], [9.531, 5.459, 3.632], [6.006, 7.51, 3.575], [5.254, 0.367, 6.324], [7.005, 4.719, 8.318], [2.644, 5.409, 6.515], [10.295, 9.947, 1.75], [5.955, 4.935, 3.705], [10.786, 2.12, 7.272], [9.805, 0.554, 9.396], [4.729, 0.063, 3.788], [2.841, 6.292, 9.422], [9.026, 7.617, 2.501], [9.056, 0.646, 5.71], [1.609, 4.348, 4.004], [0.009, 5.027, 6.002], [8.378, 7.509, 5.011], [9.84, 6.288, 9.55], [7.043, 10.698, 8.294], [1.664, 1.535, 8.746], [1.131, 9.914, 8.805], [10.545, 10.049, 4.641], [4.886, 4.803, 10.704], [0.435, 3.372, 2.146], [3.334, 9.344, 10.096], [4.012, 9.148, 5.445], [0.083, 7.441, 4.42], [3.504, 3.464, 8.512], [9.233, 5.142, 0.699], [8.343, 3.24, 6.746], [3.031, 2.53, 4.568], [6.602, 9.436, 5.159], [6.17, 2.27, 7.855], [0.932, 4.762, 8.412], [3.851, 6.133, 4.547], [9.191, 8.76, 8.769], [8.17, 2.702, 9.46], [1.721, 9.509, 3.013], [3.635, 1.412, 10.815], [8.031, 10.254, 10.912], [5.762, 2.645, 4.137], [0.79, 1.06, 2.758], [4.516, 0.521, 8.763], [5.057, 7.428, 10.555], [2.445, 3.346, 0.307], [6.053, 6.95, 6.101], [5.042, 6.003, 8.16]], "Si": [[5.196, 10.229, 5.106], [5.867, 0.699, 7.765], [9.526, 7.041, 3.965], [5.018, 6.246, 3.38], [0.833, 10.455, 2.065], [1.085, 5.599, 7.003], [7.49, 3.195, 8.101], [8.628, 7.453, 9.512], [6.783, 7.838, 4.977], [1.678, 9.428, 10.297], [5.227, 6.143, 0.606]]}}, "run_times": ["melt and quench on the learned potential PET-MAD-S 1.6 (with VASP's single points, to correct its pressure), 5 runs (103 atoms): 3,264 to 7,082 s each on 4 vCPUs (AMD EPYC, Intel Xeon).", "r²SCAN+rVV10 relaxation in VASP, 6 runs (100 to 103 atoms): 248 to 486 s each on 16 vCPUs (AMD EPYC, Intel Xeon).", "r²SCAN response to a field in VASP, 4 runs (103 atoms): 761 to 1,154 s each on 16 vCPUs (AMD EPYC, Intel Xeon).", "r²SCAN+rVV10 force constants in VASP, 4 runs (103 atoms): 400 to 568 s each on 16 vCPUs (AMD EPYC, Intel Xeon).", "r²SCAN+rVV10 elastic constants in VASP, 6 runs (100 to 103 atoms): 514 to 1,048 s each on 16 vCPUs (AMD EPYC, Intel Xeon).", "HSE06 levels in VASP, 4 runs (103 atoms): 121 to 152 s each on 16 vCPUs (AMD EPYC, Intel Xeon).", "r²SCAN optical spectrum in VASP, 4 runs (103 atoms): 344 to 487 s each on 16 vCPUs (AMD EPYC, Intel Xeon).", "r²SCAN response to a field in VASP (again, by damped steps, as the Born charges had missed their sum rule) (103 atoms): 2,002 s on 16 vCPUs (AMD EPYC).", "melt and quench on the learned potential PET-MAD-S 1.6 (100 atoms): 6,845 s on 4 vCPUs (AMD EPYC)."]}